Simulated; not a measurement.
{"formula": "BaLaCo2O6", "space_group": "P4/mmm", "property": "band gap", "method": {"name": "HSE06, without phonons or spin–orbit coupling", "program": "dft", "known_error": "In our tests HSE06 left no gap in two magnets that are measured to have one of about 1 eV or more."}, "notes": ["The calculation keeps the crystal's symmetry, so it could miss a gap that needs orbitals or charges to order, or atoms to pair.", "The remaining notes are on the crystal's structure and ground state.", "r²SCAN+U can choose the wrong magnetic order, or give one to a crystal that really has none."], "caution": "The crystal's structure or ground state is in some doubt; see the notes after the results.", "structure": {"cell": {"a": 3.953, "c": 7.661}, "sites": [["Ba", "1a", 0, 0, 0], ["La", "1b", 0, 0, 0.5], ["Co", "2h", 0.5, 0.5, 0.2508], ["O", "1c", 0.5, 0.5, 0], ["O", "1d", 0.5, 0.5, 0.5], ["O", "4i", 0, 0.5, 0.2689]], "relaxed_in": "r²SCAN+U (U = 2.3 eV on Co)", "starting_structure": "a calculated one from the Materials Project"}, "values": {"band_gap_eV": 0.0, "sizes_of_the_largest_moments_within_atomic_spheres_μB": {"Co": 2.82}}, "ground_state": {"method": "r²SCAN+U", "program": "dft", "energy_above_hull_meV_per_atom": 69, "band_gap_eV": 0.0, "magnetic_order": "antiferromagnetic"}, "notes_on_the_results": {"notes": ["The remaining notes are on the crystal's structure and ground state.", "Learned potentials relaxed some other structures of this formula and put them higher, and DFT didn't calculate them, so one may still be lower.", "The crystal comes out as a metal with its U, which suits insulators: a U favours moments, and an order of charges or orbitals that would open a gap can be missed."]}, "run_times": {"this_property": ["HSE06 single point with band energies, 2 runs (10 atoms, 128 k-points, bands at 3 k-points, spin-polarised): 2.1 to 3.2 min each on 16 vCPUs (AMD EPYC).", "PBEsol+U single point, 2 runs (10 atoms, 18 k-points, spin-polarised): 7 s each on 4 vCPUs (AMD EPYC).", "PBEsol+U search for the lowest filling of the orbitals (10 atoms, 18 k-points, spin-polarised, light settings): 23 s on 4 vCPUs (AMD EPYC).", "Together these used 87 vCPU-minutes."]}}